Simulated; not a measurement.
{"formula": "Zr2MoGa2", "space_group": "P4/mbm", "property": "Bader charges", "method": {"name": "r²SCAN, with Bader's analysis of the density", "program": "our DFT code", "known_error": "In our tests on over 100 crystals, our DFT code's and VASP's mean charges of an element differed by 0.01 e in the median, and by about 0.3 e at most, in perchlorates, where our DFT code's match a calculation with all the electrons."}, "notes": ["A Bader charge is not an oxidation state: in a salt it's usually smaller, and in an alloy it also counts how the atoms share the space.", "Our own script averages the atoms' charges, and gives any maximum of the density on a bond between two like atoms of a non-metal or metalloid to those atoms.", "Electrons between the atoms, as in an electride, count as an atom's unless the density has a maximum there."], "structure": {"cell": {"a": 6.975, "c": 3.717}, "sites": [["Zr", "4g", 0.1785, 0.6785, 0], ["Mo", "2b", 0, 0, 0.5], ["Ga", "4h", 0.374, 0.874, 0.5]], "relaxed_in": "r²SCAN", "starting_structure": "a calculated one from the Alexandria database"}, "values": {"mean_charges_e": {"Zr": 1.41, "Mo": -0.42, "Ga": -1.2}, "mean_basin_volumes_Å3": {"Zr": 14.8, "Mo": 22.4, "Ga": 19.2}}, "ground_state": {"method": "r²SCAN", "program": "our DFT code", "energy_above_hull_meV_per_atom": 73, "magnetic_order": "none"}, "run_times": {"this_property": ["Our DFT code, r²SCAN single point with Bader charges (10 atoms, 450 k-points): 25 s on 4 vCPUs (AMD EPYC)."]}}